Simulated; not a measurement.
{"formula": "KSrTiF6", "space_group": "Imma", "property": "refractive index and optical absorption", "method": {"name": "r²SCAN+U by independent particles, moved to HSE06's gap, without excitons, local fields, phonons or spin–orbit coupling", "program": "dft", "known_error": "We have no test on magnets, and in our tests on 54 other crystals with direct gaps over 1.2 eV, it missed the refractive index measured below the gap by 3% on average."}, "notes": ["In a magnet one shift for all transitions is crude, and those within an ion's own shell, which colour many such crystals, are missing.", "The onsets share the error of HSE06's gap. In our tests on 44 magnetic insulators of 3d metals, HSE06 missed the measured gap, mostly an edge of absorption, by 0.7 eV on average, and was usually too wide.", "Coordinates of k are in the reciprocal axes of the conventional cell.", "The remaining notes are on the crystal's structure and ground state.", "In our tests on five chlorides and bromides, the gap in r²SCAN with a U was up to 1.5 eV too narrow. We have tested no fluoride, whose gap may be several eV too narrow.", "r²SCAN+U can choose the wrong magnetic order, or give one to a crystal that really has none.", "A U can give moments to a compound with one d electron that really has none, as it does the metal SrVO₃, and VO₂, whose ions really pair."], "caution": "Some of these results are doubtful; see the notes after them.", "structure": {"cell": {"a": 7.473, "b": 7.796, "c": 10.184}, "sites": [["K", "4e", 0, 0.25, 0.5964], ["Sr", "4a", 0, 0, 0], ["Ti", "4c", 0.25, 0.25, 0.25], ["F", "4e", 0, 0.25, 0.1705], ["F", "4e", 0, 0.25, 0.8681], ["F", "16j", 0.2102, 0.0703, 0.3787]], "relaxed_in": "r²SCAN+U (U = 1.4 eV on Ti)", "starting_structure": "a calculated one from the Alexandria database"}, "values": {"refractive_index_at_long_wavelengths": 1.45, "electronic_permittivity": 2.1, "refractive_index_at_589_nm": 1.46, "refractive_index_at_589_nm_by_polarisation": {"along a": 1.43, "along b": 1.47, "along c": 1.47}, "birefringence_at_long_wavelengths": 0.034, "birefringence_at_589_nm": 0.035, "abbe_number": 73, "onset_of_direct_absorption_at_1_per_μm_eV": 5.37, "onset_above_band_gap_eV": 2.11, "onset_of_direct_absorption_at_10_per_μm_eV": 7.89, "direct_absorption_at_589_nm_per_μm": 0, "efficiency_of_an_ideal_solar_cell_0.5_μm_thick_by_direct_absorption_percent": 0.2}, "ground_state": {"method": "r²SCAN+U", "program": "dft", "energy_above_hull_meV_per_atom": 68, "magnetic_order": "ferromagnetic", "kind_of_order_is_decided_in_this_method": false}, "notes_on_the_results": {"notes": ["Every transition is moved up by 1.22 eV, which makes the least direct gap 3.26 eV, as in HSE06. That is also its band gap.", "The transition across r²SCAN+U's least direct gap, at the zone-boundary point k = (0, 0, 1), is forbidden or nearly so: its Kane energy 2|p|²/m is under 0.01 eV. No transition at that point up to 3.0 eV higher has a mean Kane energy of 1 eV.", "Direct absorption that is under 1 per μm, but can still matter in a thick piece, begins at the least direct gap of 3.26 eV.", "Some polarisation reaches 1 per μm at 3.59 eV, but from 3.64 to 5.19 eV none does, and only at 7.57 eV do they all. By axis, it is first reached at 3.59 eV along a, 7.46 eV along b and 7.57 eV along c. In between, the strongest absorption falls back to 0.00 per μm, at 3.95 eV.", "Up to 10 eV, the mean ε₂, smoothed by 0.1 eV, has a peak of 1.0 at 8.7 eV.", "A weaker band lies below the main absorption, and the onset at 1 per μm may be either's.", "The remaining notes are on the crystal's structure and ground state.", "The magnetic order is undecided, since the lowest states are too close to rank with confidence."]}, "run_times": {"this_property": ["HSE06 single point with band energies (18 atoms, 3×3×3 k-mesh, bands at 5 k-points, spin-polarised): 28 s on 16 vCPUs (AMD EPYC).", "r²SCAN+U single point with independent-particle optics (18 atoms, 128 k-points, 155 bands, k·p interpolation between the k-points, spin-polarised): 90 s on 16 vCPUs (Intel Xeon).", "r²SCAN+U single point with independent-particle optics (18 atoms, 128 k-points, 1 k-point for the optics, 48 empty bands, spin-polarised): 42 s on 16 vCPUs (Intel Xeon).", "Together these used 43 vCPU-minutes."]}}